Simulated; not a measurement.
{"formula": "Mg(IO3)2", "space_group": "P2_1", "property": "electric field gradients and quadrupole couplings", "method": {"name": "r²SCAN", "program": "dft", "known_error": "In our tests on 74 crystals, 83 quadrupole couplings of various elements lay typically 10% from the measured ones, and within 25% four times in five, though small ones can be far off."}, "notes": ["The gradients are for atoms at rest. Vzz is the tensor's principal value of largest size. A coupling is the size of eQVzz/h, for the isotope's tabulated quadrupole moment Q (Stone, IAEA, INDC(NDS)-0833, 2021). A site's number counts its element's sites in the structure's order.", "Spin–orbit coupling is left out, which can move the gradients at and beside I. In our tests it moved some heavy elements' by next to nothing, and Bi's in Bi₂Se₃ by over half.", "The remaining notes are on the crystal's structure and ground state.", "The gap in r²SCAN is typically 20 to 30% too narrow, by our tests."], "caution": "The crystal's structure or ground state is in some doubt; see the notes after the results.", "structure": {"cell": {"a": 5.506, "b": 5.161, "c": 9.457, "beta": 90.33}, "sites": [["Mg", "2a", 0.2325, 0, 0.2455], ["I", "2a", 0.2622, 0.5734, 0.5669], ["I", "2a", 0.2697, 0.0924, 0.8994], ["O", "2a", 0.0127, 0.2331, 0.3731], ["O", "2a", 0.089, 0.2875, 0.7786], ["O", "2a", 0.1567, 0.2143, 0.0662], ["O", "2a", 0.3322, 0.7843, 0.4195], ["O", "2a", 0.4494, 0.7764, 0.1073], ["O", "2a", 0.4712, 0.7216, 0.6925]], "relaxed_in": "r²SCAN", "starting_structure": "a calculated one from the Materials Project"}, "values": {"sites": {"Mg": {"Vzz_1e21_V_per_m2": 0.57, "asymmetry": 0.77, "isotope": "25Mg", "quadrupole_coupling_size_MHz": 2.76, "highest_NQR_line_MHz": 0.759}, "I1": {"Vzz_1e21_V_per_m2": -54.3, "asymmetry": 0.12, "Vzz_axis": "at 64° to its shortest bond (to O)", "isotope": "127I", "quadrupole_coupling_size_MHz": 904, "highest_NQR_line_MHz": 270}, "I2": {"Vzz_1e21_V_per_m2": -54.7, "asymmetry": 0.13, "Vzz_axis": "at 58° to its shortest bond (to O)", "isotope": "127I", "quadrupole_coupling_size_MHz": 910, "highest_NQR_line_MHz": 272}, "O1": {"Vzz_1e21_V_per_m2": 13.9, "asymmetry": 0.17, "isotope": "17O", "quadrupole_coupling_size_MHz": 8.59, "highest_NQR_line_MHz": 2.56}, "O2": {"Vzz_1e21_V_per_m2": 13.8, "asymmetry": 0.35, "isotope": "17O", "quadrupole_coupling_size_MHz": 8.57, "highest_NQR_line_MHz": 2.51}, "O3": {"Vzz_1e21_V_per_m2": 14.3, "asymmetry": 0.16, "isotope": "17O", "quadrupole_coupling_size_MHz": 8.88, "highest_NQR_line_MHz": 2.65}, "O4": {"Vzz_1e21_V_per_m2": 13.7, "asymmetry": 0.23, "isotope": "17O", "quadrupole_coupling_size_MHz": 8.47, "highest_NQR_line_MHz": 2.52}, "O5": {"Vzz_1e21_V_per_m2": 14.5, "asymmetry": 0.22, "isotope": "17O", "quadrupole_coupling_size_MHz": 8.98, "highest_NQR_line_MHz": 2.67}, "O6": {"Vzz_1e21_V_per_m2": 14.4, "asymmetry": 0.07, "isotope": "17O", "quadrupole_coupling_size_MHz": 8.92, "highest_NQR_line_MHz": 2.67}}}, "ground_state": {"method": "r²SCAN", "program": "dft", "energy_above_hull_meV_per_atom": 0, "magnetic_order": "none"}, "notes_on_the_results": {"notes": ["By Löwdin's projections, I1's p orbital along the axis of Vzz holds 1.14 electrons, and the two across it 0.84 each on average; I2's p orbital along the axis of Vzz holds 1.15 electrons, and the two across it 0.82 each on average. These counts move charge from anions to cations, so they compare only between sites with like neighbours, and to about 0.03 electron. In our tests such counts followed large changes of a gradient, but not always those of about 10%.", "The remaining notes are on the crystal's structure and ground state.", "Only estimates put some other structures of this formula higher, so one may still be lower. They rest on stored DFT results in the DFT code's r²SCAN+rVV10, shifted by a fit to the scale of the DFT code's r²SCAN. Only the shift depends on structures that a learned potential relaxed."]}, "run_times": {"this_property": ["r²SCAN single point with electric field gradients (18 atoms, 150 k-points): 12 s on 16 vCPUs (AMD EPYC).", "r²SCAN single point (18 atoms, 150 k-points): 25 s on 16 vCPUs (AMD EPYC).", "Together these used 9.9 vCPU-minutes."]}}